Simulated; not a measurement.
{"formula": "YAm2O6", "space_group": "Immm", "property": "optical response and colour of a metal", "method": {"name": "r²SCAN", "program": "dft", "known_error": "In our tests on 21 metals, its reflectance near 633 nm missed the measured one by 4 percentage points in the median, but by 19 to 28 in copper, TiN and AuAl₂, and in an earlier test by 38 in VN."}, "notes": ["The spectrum is that of independent particles, without local fields or spin–orbit coupling. The free electrons' damping isn't calculated, but taken as 0.1 eV. The transitions between bands are smeared by 0.1 eV, and their lifetimes, which would smooth peaks and dips, are left out.", "A reflectance is a flat surface's at normal incidence, and the colour is that of its mirror reflection in daylight. They and ε are means over polarisations. The film is free-standing and has that mean ε, and the sunlight is AM1.5G. The sphere is far smaller than the wavelength, and a value for a range is a mean over photon energy. The dip is the lowest clear local minimum from 390 to 750 nm, and its place is only rough.", "These are the figures of the magnetic order that is given, and can change much with that order. The plasma energy and colour can be far off if the moments are false. Correlation, which makes the electrons of a narrow f band heavier, is left out, so the real plasma energies are probably lower. r²SCAN misplaces the f levels of Am, so the transitions from or to them are unreliable.", "The lowest plasmon is taken as the first energy at which ε₁ rises through zero with an ε₂ under 2, or under 5 if that zero is sharp. The strongest peak of energy loss can lie far higher. Over 8 eV ε₁ often grazes zero, so the plasmon can be many eV wide, and another zero could have counted. Its energy hasn't been tested against measurement.", "The remaining notes are on the crystal's structure and ground state.", "Nearly all the compounds of Am from which the hull is built are copies of like elements' compounds, so a missing competing phase is likelier than usual.", "A partly filled 5f shell has several states in r²SCAN, and a calculation can end in one that is up to 0.1 eV per atom above the lowest, with another gap and another ranking of the magnetic orders. In our tests against measurement, r²SCAN bound trivalent americium too weakly, by about 0.8 eV for each Am atom, and tetravalent by 0.4. So it can make americium divalent where it really isn't.", "r²SCAN can give a metal moments that are too large, or that the real one lacks, and can choose the wrong order."], "caution": "The crystal's structure or ground state is in some doubt; see the notes after the results.", "values": {"unscreened_plasma_energy_of_free_electrons_eV": 1.74, "least_unscreened_plasma_energy_over_polarisations_eV": 1.59, "polarisation_of_plasmon_and_onset": "along a", "lowest_plasmon_eV": 14.68, "interband_onset_eV": null, "reflectance_percent": {"450 nm": 15, "550 nm": 11, "633 nm": 16, "650 nm": 16}, "permittivity_at_633_nm": {"ε1": 2.0, "ε2": 2.9}, "dip_in_reflectance": {"wavelength_nm": 550, "reflectance_percent": 11}, "interband_ε2": {"0.5 eV": 28, "0.75 eV": 9.7, "1 eV": 4.6, "1.25 eV": 5.1, "1.5 eV": 4.6, "2 eV": 2.8, "3 eV": 2.7, "5 eV": 5.4}, "colour_CIELAB": {"L*": 41, "a*": 10, "b*": -7, "C*": 12}, "sunlight_absorbed_by_an_opaque_piece_percent": 73, "daylight_through_a_10_nm_film_percent": 80, "width_of_hyperbolic_range_eV": 0.0, "absorption_of_a_small_sphere_in_water_um2_per_um3": {"400 to 700 nm": 11, "700 to 1350 nm": 17}, "mean_interband_ε2_from_800_to_2500_nm": 8.2}, "structure": {"cell": {"a": 3.804, "b": 5.35, "c": 11.235}, "sites": [["Y", "2a", 0, 0, 0], ["Am", "4i", 0, 0, 0.3344], ["O", "4h", 0, 0.2425, 0.5], ["O", "8l", 0, 0.2536, 0.1706]], "relaxed_in": "r²SCAN", "starting_structure": "a guess, made by putting other elements into another crystal's structure, with its cell estimated from like compounds, by learned potentials and a fit to DFT's volumes"}, "ground_state": {"method": "r²SCAN", "program": "dft", "energy_above_hull_meV_per_atom": 0, "magnetic_order": "ferromagnetic"}, "notes_on_the_results": {"notes": ["The free electrons' plasma energy is 1.74 eV (2.0 along a, 1.6 along b and 1.6 along c). The plasmon is given for light polarised along a, where the crystal conducts best. That polarisation's ε₁ first rises through zero at 1.00 eV, but with an ε₂ of 3.8 that is too damped to count as a plasmon. With such a loss a zero counts only if its width is under a fifth of its energy, and this one's width is 0.30 eV, which depends on the assumed damping. The lowest zero that is sharp, or has little loss, is the plasmon at 14.68 eV.", "Up to 8 eV, the mean ε₂ of the transitions between bands has local peaks of 3.2 at 3.4 eV and 5.4 at 5.0 eV. For light polarised along a, the ε₂ of the transitions between bands is already over 1 at 0.3 eV, the lowest energy that is looked at, so no onset is given. A clear window, in which it stays under 1 just above the plasmon, is looked for only where the plasmon lies under 5 eV.", "At 633 nm, depending on the polarisation, it reflects 17% along a, 15% along b and 15% along c, a contrast of 3 points by the unrounded values.", "Between 0.5 and 5 eV, a small sphere of it in water absorbs with its most prominent peak at 1.06 eV, where its cross-section for each volume is 20 μm² per μm³ and ε is −2.6 + 4.1i for the polarisation that absorbs most. By 5 eV that cross-section has risen further, to 33. The sphere's plasmon needs ε₁ near −3.5 and a small ε₂.", "From 1.00 eV to 1.19 eV, ε₁ is negative for one polarisation and positive for another. But to count as hyperbolic it has to be larger in size than ε₂ in both, and no such range is 0.05 eV wide. Within that stretch it comes nearest at 1.10 eV, where ε is 1.6 + 5.0i along a, −1.4 + 4.8i along b and −1.4 + 3.8i along c.", "The remaining notes are on the crystal's structure and ground state.", "The ground state's moments on americium are the spins alone, without the orbital moments that spin–orbit coupling brings. The real moments on americium, and their order, may be quite different, or they may vanish.", "r²SCAN puts the filled 5f levels of americium too high and the empty ones too low, which can close a gap, and then makes its magnetic order unreliable. Such salts are usually insulators, so the real crystal may well have a gap."]}, "run_times": {"this_property": ["r²SCAN single point with independent-particle optics (9 atoms, 960 k-points, 66 empty bands, k·p interpolation between the k-points, spin-polarised): 11 min on 16 vCPUs (Intel Xeon)."]}}